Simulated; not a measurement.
{"formula": "Dy4Sb3", "space_group": "I-43d", "property": "Bader charges", "method": {"name": "r²SCAN+rVV10, with Bader's analysis of the density", "program": "our DFT code", "known_error": "In our tests on ten compounds of lanthanides with 4f in the core, our DFT code's charge on the lanthanide was 0.03 to 0.08 e higher than VASP's, and no other element's differed by more."}, "notes": ["A Bader charge is not an oxidation state: in a salt it's usually smaller, and in an alloy it also counts how the atoms share the space.", "Our own script averages the atoms' charges, and gives any maximum of the density on a bond between two like atoms of a non-metal or metalloid to those atoms.", "Electrons between the atoms, as in an electride, count as an atom's unless the density has a maximum there.", "The values leave out spin–orbit coupling.", "The remaining notes are on the crystal's structure and ground state.", "Dy is calculated as trivalent, with its 4f electrons held in the core, so their moment and levels are left out. Its PAW file is pslibrary's, regenerated with an added f projector that was set by agreement with VASP.", "The ground state's values with spin–orbit coupling are our DFT code's without it, plus the changes that VASP finds in r²SCAN, since our DFT code can't add it with our PAW files that hold 4f electrons in the core."], "values": {"mean_charges_e": {"Dy": 1.38, "Sb": -1.84}, "mean_basin_volumes_Å3": {"Dy": 19.1, "Sb": 37.7}}, "structure": {"cell": {"a": 9.115}, "sites": [["Dy", "16c", 0.0721, 0.0721, 0.0721], ["Sb", "12a", 0.375, 0, 0.25]], "relaxed_in": "r²SCAN+rVV10", "starting_structure": "a calculated one from the Materials Project"}, "ground_state": {"method": "r²SCAN+rVV10", "program": "our DFT code", "energy_above_hull_meV_per_atom": 36, "magnetic_order_without_4f_moments": "none"}, "run_times": {"this_property": ["Our DFT code, r²SCAN+rVV10 single point with Bader charges (14 atoms, 7×7×7 k-mesh): 49 s on 4 vCPUs (AMD EPYC)."]}}